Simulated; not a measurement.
{"formula": "Sc3RhGa3Ge2", "space_group": "P-62m", "property": "plasma frequency and Fermi velocity", "method": {"name": "r²SCAN", "program": "The DFT code and BoltzTraP2 26.3.1", "known_error": "In our tests on 28 metals, its plasma frequencies missed the measured ones by 13% in the median and were mostly too high, most of all in the magnets Fe and FeSn, at 1.7 and 2.6 times the measured."}, "notes": ["BoltzTraP2 interpolated the bands from 126 irreducible k-points. The sums over the Fermi surface are at 300 K, without spin–orbit coupling. The plasma frequency is Drude's, unscreened. All electrons are taken to have one mean free path λ, which isn't calculated. Correlations that make electrons heavier are left out."], "structure": {"cell": {"a": 6.655, "c": 4.04}, "sites": [["Sc", "3f", 0.4129, 0, 0], ["Rh", "1a", 0, 0, 0], ["Ga", "3g", 0.76, 0, 0.5], ["Ge", "2d", "1/3", "2/3", 0.5]], "relaxed_in": "r²SCAN", "starting_structure": "a calculated one from the Open Quantum Materials Database"}, "values": {"plasma_frequency_eV": 2.76, "rms_fermi_velocity_1e5_m_per_s": 4.43, "resistivity_times_mean_free_path_1e-16_ohm_m2": 29.5, "lowest_plasma_frequency_eV": 2.67, "highest_plasma_frequency_eV": 2.94, "resistivity_times_mean_free_path_along_best_axis_1e-16_ohm_m2": 22.7, "resistivity_times_mean_free_path_along_worst_axis_1e-16_ohm_m2": 34.6}, "ground_state": {"method": "r²SCAN", "program": "dft", "energy_above_hull_meV_per_atom": 0, "magnetic_order": "none"}, "notes_on_the_results": {"notes": ["The plasma frequency is 2.67 eV in the ab plane and 2.94 along c, with a root mean square of 2.76. On their own k-mesh, these sums have 0.26 states per eV and atom at the Fermi level.", "The resistivity times λ is 34.6 × 10⁻¹⁶ Ω m² in the ab plane and 22.7 along c, with a harmonic mean of 29.5."]}, "run_times": {"this_property": ["r²SCAN single point with band energies, 2 runs (9 atoms, 360 k-points): 22 s (bands at 56 k-points) and 30 s (bands at 126 k-points) on 4 vCPUs (AMD EPYC).", "r²SCAN single point with band energies (9 atoms, 360 k-points, bands at 320 k-points): 22 s on 16 vCPUs (AMD EPYC).", "BoltzTraP2, band interpolation and Boltzmann transport, 2 runs (9 atoms, 6 bands): 3 s (56 irreducible k-points) and 4 s (126 irreducible k-points) on 4 vCPUs (AMD EPYC).", "Together these used 9.8 vCPU-minutes."]}}